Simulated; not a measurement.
{"formula": "LiZnPO4·H2O", "space_group": "Pna2_1", "property": "Pockels effect", "method": {"name": "r²SCAN perturbation theory for χ⁽²⁾, the Raman tensors, the Born charges and the vibrations at Γ, in a clamped cell at 0 K and at low optical frequency", "program": "The DFT code, with our own scripts for combining those by Veithen, Gonze and Ghosez's formula", "known_error": "In our tests on ten bulk crystals with gaps over 1.5 eV in r²SCAN, a main entry was typically 16% from the measured one and 0.6 to 1.3 times it, but three or four times off against films of AlN and GaN, and other entries were rougher."}, "notes": ["r is in Voigt's notation, with x, y and z along a, b and c. Symmetry gives the entries that aren't listed, and all change sign in the inverted crystal.", "Each largest value is over all polarisations of the light and directions of the field. The field's sense, which isn't given, is the one that makes r positive, and its parts' signs follow that.", "A field E changes the refractive index n by −n³rE/2.", "The groups that contain hydrogen are held in one orientation here. In a real crystal such groups often turn or are disordered, which can average their share of the effect away.", "r²SCAN can make the gap of an oxide of Zn far too narrow and the electrons' response too large, as in our tests it made ZnO's d₃₃ three times what Zu et al. (arXiv:2304.14532) measured.", "The remaining notes are on the crystal's structure and ground state.", "The gap in r²SCAN is typically 20 to 30% too narrow, by our tests."], "structure": {"cell": {"a": 10.789, "b": 7.946, "c": 4.978}, "sites": [["Li", "4a", 0.1906, 0.1881, 0], ["Zn", "4a", 0.1237, 0.3786, 0.4998], ["H", "4a", -0.0168, 1.0039, 0.6118], ["H", "4a", 0.025, 0.8228, 0.5804], ["P", "4a", 0.1636, 0.5942, 0.9964], ["O", "4a", 0.0221, 0.0904, 0.9874], ["O", "4a", 0.0436, 0.6866, 0.9199], ["O", "4a", 0.1613, 0.4142, 0.8773], ["O", "4a", 0.1788, 0.5794, 0.3039], ["O", "4a", 0.2263, 0.1917, 0.3777]], "relaxed_in": "r²SCAN", "starting_structure": "a calculated one from the Materials Project"}, "values": {"largest_r_pm_per_V": 0.74, "largest_n3r_pm_per_V": 2.84, "largest_n3r_over_the_permittivity_along_the_field_pm_per_V": 0.56, "of_the_largest_r": {"light_polarised": "at θ = 52° from z and φ = 90° from x", "field": "at θ = 74° from z and φ = 90° from x", "electrons_part_pm_per_V": 0.07, "ions_part_pm_per_V": 0.67, "clamped_permittivity_along_the_field": 5.12, "vibrations_that_give_most": [{"frequency_cm-1": 378, "part_pm_per_V": 0.25, "kinetic_energy": "50% on O and 39% on H"}]}, "r_pm_per_V": {"r42": 0.73, "r23": 0.68, "r13": 0.65, "r33": -0.57, "r51": 0.5}, "electrons_parts_pm_per_V": {"r42": 0.12, "r23": 0.13, "r13": 0.29, "r33": -0.62, "r51": 0.28}, "ions_parts_pm_per_V": {"r42": 0.61, "r23": 0.55, "r13": 0.36, "r33": 0.05, "r51": 0.21}, "refractive_indices_for_light_polarised": {"along a": 1.562, "along b": 1.556, "along c": 1.584}}, "ground_state": {"method": "r²SCAN", "program": "dft", "energy_above_hull_meV_per_atom": 11, "magnetic_order": "none"}, "notes_on_the_results": {"notes": ["The electrons' response keeps r²SCAN's own gap, which is about 4.9 eV on its k-mesh, though a mesh can miss the band edges. The cell is clamped, as above its acoustic resonances, so the part that a piezoelectric strain adds is left out.", "An assumed error of 0.06 eV/Å² in the force constants could change the largest r by about 0.17 pm/V.", "The product n³r is largest for about the same light and field as r.", "The ratio of n³r to the clamped permittivity along the field is largest for about the same light and field as n³r. That permittivity is 5.06.", "The remaining notes are on the crystal's structure and ground state.", "Another structure of this formula, a measured one (COD 7028168) in space group Pca2_1, lies 5 meV per atom below the crystal."]}, "run_times": {"this_property": ["r²SCAN DFPT Raman tensors and χ⁽²⁾ with their ground state (40 atoms, 16 k-points, 30-point k-mesh for the density and further k-points of its own for the field's response): 1.8 min on 16 vCPUs (AMD EPYC).", "r²SCAN DFPT Γ-point phonons, permittivity and Born charges with their ground state (40 atoms, 45 k-points, further k-points of its own for the field's response): 7.8 min on 16 vCPUs (Intel Xeon).", "Together these used 2.6 vCPU-hours."]}}